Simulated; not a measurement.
{"formula": "Sr2InRuO6", "space_group": "P2_1/c", "property": "magnetic ordering temperature, exchange couplings and magnons", "method": {"name": "r²SCAN fit to collinear orders' energies, with a classical Monte Carlo", "program": "The DFT code and UppASD 6.0.2", "known_error": "On insulators in our tests, it came within a quarter of the measured ordering temperature for 8 of 17, and was mostly too high."}, "notes": ["The couplings are from the energies of collinear orders, with the relaxed crystal held. 17 runs were made, in cells of up to 40 atoms. The k-meshes have 16 to 36 points.", "The Curie–Weiss temperature is much rougher than an ordering temperature, and can have the wrong sign where couplings compete.", "A coupling's neighbours are the number of such pairs that an atom of its first site has, on average.", "With the same couplings, quantum spins S would have mean-field and Curie–Weiss temperatures (S + 1)/S times as large as these classical ones.", "The remaining notes are on the crystal's structure and ground state.", "r²SCAN can choose the wrong magnetic order, or give one to a crystal that really has none."], "caution": "Some of these results are doubtful; see the notes after them.", "values": {"neel_temperature_K": 13, "mean_field_temperature_K": 34, "curie_weiss_temperature_K": -87, "model_keeps_the_order": true, "magnon_bandwidth_meV": 10, "fastest_magnon_speed_km_per_s": 6.5, "mean_spins_with_what_they_induce_μB": {"Ru": 3.0}, "chief_couplings": [{"pair": "Ru–Ru", "distance_Å": 5.69, "neighbours": 2, "spins": "opposed", "J_meV": -3.04}, {"pair": "Ru–Ru", "distance_Å": 5.69, "neighbours": 10, "spins": "60% opposed", "J_meV": -1.63}]}, "structure": {"cell": {"a": 5.689, "b": 5.7, "c": 9.83, "beta": 125.15}, "sites": [["Sr", "4e", 0.2563, 0.0308, 0.7503], ["In", "2a", 0, 0, 0], ["Ru", "2d", 0.5, 0, 0.5], ["O", "4e", 0.1938, 0.0133, 0.262], ["O", "4e", 0.2639, 0.7054, 0.0352], ["O", "4e", 0.3333, 0.2274, 0.0365]], "relaxed_in": "r²SCAN", "starting_structure": "a calculated one from the Alexandria database"}, "ground_state": {"method": "r²SCAN", "program": "dft", "energy_above_hull_meV_per_atom": 0, "magnetic_order": "antiferromagnetic"}, "notes_on_the_results": {"notes": ["They are fitted to E = −Σ J e·e over pairs of unit vectors, so a positive J favours parallel spins. There are 6 couplings, out to 8.1 Å, which take in those of longer bonds. Of the couplings, 2 are too small to tell from none, and taken as none. The fit misses the energies by 0.24 meV per spin, where those energies span 16 meV per spin. So large a misfit could hide weak couplings that matter, so the results are rough.", "All of one atom's couplings add up to: Ru +8.76 meV. In such a sum each counts as positive where it favours this order. In the model, parallel spins lie 16 meV per spin above this order, with the structure held.", "In the model this order is stable against every small turn, so no spiral, canting or other order lies lower.", "In one direction its order has next to no stiffness, since its layers or chains are hardly coupled or since couplings cancel, and a lone layer or chain of such spins never quite orders. So the Monte Carlo's figure is only an estimate: the temperature at which the order spreads across the finite sample that was simulated, or across one of its layers. Whether and where the real crystal orders would depend on its anisotropy and on quantum fluctuations, which are left out. Couplings that oppose this order cancel 44% of those that favour it. The Monte Carlo's figure is sensitive to errors in that share.", "The magnons are from linear spin-wave theory without anisotropy. The lowest branch's long waves travel at up to 1.7 km/s. Another branch, with little or no gap, reaches 6.5 km/s, by the same theory in our own scripts. The second is taken as the magnons' speed.", "The remaining notes are on the crystal's structure and ground state.", "Without a U, the gap in r²SCAN of a compound with moments on an open d shell can be several times too narrow.", "The ground state leaves out spin–orbit coupling, which is strong on Ru, and can change or remove the moments, and with them the order and any gap."]}, "run_times": {"this_property": ["r²SCAN single point, 16 runs (spin-polarised): from 10 s (40 atoms, 16 k-points) to 20 s (40 atoms, 18 k-points) on 16 vCPUs (AMD EPYC), summing to 3.8 min.", "r²SCAN single point (20 atoms, 36 k-points, spin-polarised): 23 s on 4 vCPUs (AMD EPYC).", "UppASD, classical Heisenberg Monte Carlo temperature scan with the model's ground state and spin waves (4 spins and 24 couplings per cell, supercells of some thousands of spins): 27 s on 16 vCPUs (AMD EPYC).", "Together these used 70 vCPU-minutes."]}}